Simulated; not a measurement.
{"formula": "RbRuOsO6", "space_group": "Imma", "property": "magnetic ground state among collinear orders", "method": {"name": "r²SCAN", "program": "dft", "known_error": "On oxides and halides that come out as metals without a U in our tests, it told rightly whether a magnet has a net moment or is an antiferromagnet in 25 of 44, and gave moments to 32 of 38 that have no magnetic order. Its competing phases and elements may have used any of our builds. Put on one zero, their energies agreed within 0.13 meV per atom in nine of ten, but about one magnetic run in fifty ended in another state."}, "notes": ["The moments are spins alone, and a site's is that within a sphere whose radius is about 0.4 of its atom's shortest bond. That holds only a third to three quarters of a 4d or 5d ion's spin.", "A label such as O3 counts that element's sites, in the structure's order.", "The values with spin–orbit coupling rest on a further run, with no atom moved and the spins started along c. All the others leave it out.", "Without a U, r²SCAN can turn an insulating oxide or halide with moments into a metal.", "The magnetic orders were compared without spin–orbit coupling, which is strong on Ru and Os, and can change which is lowest.", "r²SCAN can give a metal moments that are too large, or that the real one lacks, and can choose the wrong order."], "caution": "Some of these results are doubtful; see the notes after them.", "values": {"magnetic_order": "antiferromagnetic", "kind_of_order_is_decided_in_this_method": true, "net_moment_μB_per_formula_unit": 0.0, "site_moments_μB": {"Ru": [1.14, -1.14], "Os": [0.49, -0.49], "O3": [0.07, -0.07]}, "with_spin_orbit": {"sizes_of_spin_moments_μB": {"Ru": 1.14, "Os": 0.45}}, "without_it_on_the_same_k_points": {"sizes_of_spin_moments_μB": {"Ru": 1.14, "Os": 0.49}}, "list_of_orders": [{"order": "Os opposed to Ru (spins opposed in all of the Os–Ru pairs at 3.57 Å, none of the Ru–Ru pairs at 3.58 Å and none of the Os–Os pairs at 3.59 Å)", "energy_meV_per_magnetic_atom": 0}, {"order": "spins opposed in all of the Ru–Ru pairs at 3.58 Å (no moment on Os)", "energy_meV_per_magnetic_atom": 10.7}, {"order": "spins opposed in 3/4 of the Os–Ru pairs at 3.57 Å, half of the Ru–Ru pairs at 3.58 Å and half of the Os–Os pairs at 3.59 Å", "energy_meV_per_magnetic_atom": 14.1}, {"order": "the ground state's order (spins opposed in half of the Os–Ru pairs at 3.57 Å, all of the Ru–Ru pairs at 3.58 Å and all of the Os–Os pairs at 3.59 Å)", "energy_meV_per_magnetic_atom": 14.9}]}, "structure": {"cell": {"a": 7.092, "b": 7.191, "c": 10.105}, "sites": [["Rb", "4e", 0, 0.25, 0.6238], ["Ru", "4c", 0.25, 0.25, 0.25], ["Os", "4a", 0, 0, 0], ["O", "4e", 0, 0.25, 0.3155], ["O", "4e", 0, 0.25, 0.9356], ["O", "16j", 0.1888, 0.055, 0.1231]], "relaxed_in": "r²SCAN", "starting_structure": "a calculated one from the Alexandria database"}, "ground_state": {"method": "r²SCAN", "program": "dft", "energy_above_hull_meV_per_atom": 26}, "notes_on_the_results": {"notes": ["By their coarse meshes of k-points, the list's energies can be several meV off.", "Spins are opposed in all of the Ru–Ru pairs at 3.55 Å. The spins form alternating (100) layers, 3.5 Å apart. The pairs that O bridges at over 140° are Os–O–Os at 3.60 Å (140°), all opposed.", "This is the lowest state found from 11 collinear starts. The list's distances and energies, per Ru, are from rougher runs with fewer k-points, on the structure relaxed from parallel spins. With the two compared states relaxed and with the full k-points, this state lies 82 meV per Ru below the state that parallel spins led to. The order that is lowest in the list ends 82 meV per Ru above this one. Some spins of a parallel start turned over by themselves, so there is no relaxed parallel state to compare with. The list leaves out further states, from +17.3 up.", "In its magnetic order, a distortion shifts atoms by up to 0.07 Å, which is averaged out in the structure that is given. Before that averaging, Ru has 6 O (2 at 1.89, 2 at 1.92 and 2 at 1.98 Å)."]}}